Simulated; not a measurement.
{"formula": "Ce2Zn17", "space_group": "R-3m", "property": "a calculation that gave no result", "of": {"calculation": "magnetocrystalline anisotropy", "settings": {"functional": "r2SCAN", "self-consistent": false}}, "method": {"name": "magnetocrystalline anisotropy, for the crystal as relaxed in r²SCAN", "program": "dft"}, "notes": ["The remaining notes are on the crystal's structure and ground state.", "r²SCAN leaves the 4f electron of trivalent Ce at the Fermi level, which can make an insulator a metal. A partly filled 4f shell has several states in r²SCAN, and a calculation can end in one that is up to 0.1 eV per atom above the lowest.", "r²SCAN can give a metal moments that are too large, or that the real one lacks, and can choose the wrong order."], "structure": {"cell": {"a": 8.953, "c": 13.127}, "sites": [["Ce", "6c", 0, 0, 0.3366], ["Zn", "6c", 0, 0, 0.0987], ["Zn", "9d", 0.5, 0, 0.5], ["Zn", "18f", 0.291, 0, 0], ["Zn", "18h", 0.1637, 0.8363, 0.4878]], "relaxed_in": "r²SCAN", "starting_structure": "a measured one from the Crystallography Open Database"}, "ground_state": {"method": "r²SCAN", "program": "dft", "energy_above_hull_meV_per_atom": 0, "magnetic_order": "antiferromagnetic"}, "notes_on_the_results": {"notes": ["The anisotropy is not settled, since the spins' response to spin–orbit coupling could not be solved."]}, "run_times": {"this_calculation": ["r²SCAN single point with force-theorem magnetic anisotropy, stopped by an error (38 atoms, 75 k-points, spin-polarised): 13 min on 16 vCPUs (AMD EPYC)."]}}